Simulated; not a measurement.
{"material": "amorphous Ge₂₉Sb₂₇S₂₈Se₁₆", "family": "selector and phase-change alloys", "design": {"base": "Ge", "second": "Se", "second_percent": 16, "third": "Sb", "third_percent": 27, "fourth": "S", "fourth_percent": 28}, "nominal_atomic_percent": {"Ge": 29.0, "S": 28.0, "Sb": 27.0, "Se": 16.0}, "method": "One cell of this glass, which learned potentials quenched from the melt and DFT then relaxed. One cell's values scatter about the glass's. The melts were cooled under a load, which was chosen to bring six trial glasses near their measured densities. So fast a quench leaves more disorder than a real glass has, and the composition may really crystallise or unmix. VASP then calculated the cells in r²SCAN+rVV10 at one k-point, without spin. A cell counts as relaxed if no force is over 0.15 eV/Å. A learned potential proposes how the ions follow a strain or a field, and directions in which it slides are pinned. That can leave one cell's modulus a fifth too high. The moduli are Voigt's averages, an upper bound. Neighbours are counted within 0.4 Å of the sum of their covalent radii but not across four-membered rings, and their means are over the atoms. The mean bond length averages each kind of bond's median. The formation energy is from the elements' crystals and molecules, whose runs had their own cutoff and k-meshes, with no correction. The electrons' responses are plain r²SCAN's. The spectrum is of independent electrons on a finer mesh, with the empty bands raised by HSE06's shift. Tauc's line is fitted where α is 100,000 to 400,000 per cm. The index is at 1550 nm, from that spectrum alone. The index leaves out the defects' absorption, below the Tauc gap or under 0.25 eV in r²SCAN. A nearly gapless cell's index can be a fifth from the others'.", "check_against_measurements": {"summary": "Against measurements on chalcogenide films and glasses, this method's mean error, and its root-mean-square error in a change, were: density 3% low and 4% (32 cases, and 1 with no value); Young's modulus 14% low and 20% (32 cases); index 7% high and 11% (18 cases); dielectric constant κ 4% high and 24% (8 cases, and 2 with no value); Tauc gap 22% low and 29% (27 cases). Over amorphous materials of all sorts, they were 1% high and 2% for 50 bond lengths, and 1% high and 13% for 53 coordination numbers. Between like materials the Tauc gap did no better than predicting no change. There were too few cases to judge dielectric constant κ. No formation energy or thermal conductivity was compared.", "properties": {"density": {"bar": "met", "least_change_taken_as_resolved": "10%"}, "Young's modulus": {"bar": "missed, with an error in a change of 20%, against a bar of 13% and 44% for predicting no change", "least_change_taken_as_resolved": "22%"}, "refractive index": {"bar": "missed, with an error in a change of 11%, against a bar of 3.5% and 22% for predicting no change", "least_change_taken_as_resolved": "13%"}, "mean bond length": {"bar": "missed, with an error in a change of 2.7% among films, against a bar of 2% and 22% for predicting no change", "least_change_taken_as_resolved": "4%"}, "mean coordination number": {"bar": "missed, with an error in a change of 13% (15% among films), against a bar of 10% and 69% for predicting no change", "least_change_taken_as_resolved": "17%"}}, "failed": {"Tauc gap, between like materials": "an error in a change of 29%, against a bar of 9% and 24% for predicting no change"}}, "atoms_in_the_cell": {"Ge": 30, "S": 29, "Sb": 28, "Se": 16}, "density_g_per_cm3": 4.567, "youngs_modulus_gpa": 26.905, "mean_coordination": 2.913, "mean_bond_length_angstrom": 2.514, "formation_energy_ev_per_atom": -0.114, "static_dielectric_constant": 22.161, "refractive_index": 3.81, "tauc_gap_ev": 0.618, "bulk_modulus_gpa": 22.407, "shear_modulus_gpa": 10.349, "electronic_dielectric_constant": 13.064, "hse06_gap_between_levels_at_gamma_ev": 0.693, "failures": [], "structure_from_the_learned_potential": {"cubic_cell_side_angstrom": 14.083, "positions_angstrom": {"Ge": [[1.573, 3.236, 10.672], [8.644, 12.572, 8.248], [7.036, 9.55, 7.633], [13.149, 1.932, 12.537], [7.419, 10.466, 1.766], [0.212, 3.351, 8.624], [6.285, 3.988, 9.655], [11.06, 13.567, 5.701], [11.105, 4.948, 4.786], [5.09, 3.27, 11.852], [0.976, 6.768, 9.961], [8.779, 6.298, 8.903], [4.986, 2.814, 2.282], [0.266, 13.931, 7.12], [11.081, 13.616, 2.774], [5.312, 11.94, 9.436], [3.986, 12.511, 11.419], [6.344, 8.575, 0.484], [13.407, 5.097, 1.655], [8.757, 4.348, 7.404], [12.33, 0.028, 10.007], [1.001, 7.447, 3.02], [1.705, 0.738, 5.192], [3.794, 13.332, 3.154], [3.051, 1.874, 12.158], [10.285, 6.027, 0.107], [3.84, 8.472, 0.182], [2.743, 10.555, 0.958], [13.363, 13.067, 0.159], [5.75, 14.014, 0.147]], "S": [[12.999, 1.517, 8.099], [0.204, 0.474, 11.28], [9.91, 12.324, 4.235], [3.567, 5.571, 4.701], [11.839, 1.022, 4.319], [7.252, 9.715, 3.888], [8.912, 4.93, 12.759], [2.664, 5.203, 10.179], [6.912, 6.716, 1.751], [8.26, 2.991, 9.176], [5.232, 5.126, 13.15], [10.833, 3.775, 6.694], [9.202, 4.716, 3.649], [3.417, 8.153, 12.136], [7.295, 8.255, 12.605], [10.01, 11.29, 9.466], [4.463, 11.37, 2.174], [4.124, 0.564, 10.637], [13.209, 7.321, 1.669], [11.693, 12.429, 12.749], [7.801, 11.358, 6.57], [1.856, 12.778, 4.114], [11.682, 4.286, 0.481], [13.143, 1.251, 0.559], [12.752, 12.4, 6.56], [11.859, 8.293, 9.448], [5.743, 12.239, 12.896], [14.021, 3.936, 12.163], [2.954, 6.862, 1.595]], "Sb": [[9.292, 9.72, 12.649], [9.743, 13.853, 12.614], [10.482, 5.533, 10.861], [0.019, 6.548, 5.927], [12.989, 5.72, 8.593], [1.696, 12.212, 13.174], [13.935, 10.539, 9.516], [3.218, 9.866, 4.717], [5.482, 7.928, 4.169], [13.866, 10.117, 12.4], [7.422, 13.285, 2.096], [2.716, 3.6, 3.421], [6.787, 4.059, 0.618], [1.035, 7.514, 12.533], [2.124, 8.943, 8.882], [9.52, 0.959, 1.157], [0.811, 9.269, 6.373], [11.12, 9.823, 7.797], [1.921, 4.666, 0.773], [6.907, 1.959, 3.958], [3.601, 11.912, 7.347], [3.212, 5.332, 7.16], [11.408, 7.702, 12.473], [3.442, 0.907, 1.071], [9.328, 7.081, 2.42], [5.679, 13.683, 5.025], [6.853, 4.502, 5.525], [1.578, 12.812, 9.177]], "Se": [[13.1, 4.03, 3.815], [8.906, 8.097, 7.263], [5.156, 3.504, 7.493], [6.979, 13.672, 9.458], [6.53, 6.35, 9.68], [1.627, 3.343, 6.717], [9.635, 0.429, 7.316], [5.079, 8.537, 6.723], [3.797, 0.396, 6.748], [6.417, 9.866, 9.856], [9.695, 9.71, 1.15], [12.758, 12.081, 2.215], [11.669, 7.238, 5.214], [6.828, 1.842, 12.975], [1.23, 9.884, 2.764], [10.996, 1.847, 11.43]]}}, "structure_relaxed_by_dft": {"cubic_cell_side_angstrom": 14.144, "positions_angstrom": {"Ge": [[1.544, 3.18, 10.649], [8.575, 12.581, 8.316], [6.926, 9.556, 7.627], [13.171, 1.991, 12.598], [7.27, 10.619, 1.775], [0.168, 3.314, 8.608], [6.306, 3.999, 9.622], [11.107, 13.582, 5.852], [11.12, 4.94, 4.799], [5.111, 3.335, 11.828], [0.975, 6.788, 9.94], [8.804, 6.35, 8.92], [5.044, 2.82, 2.218], [0.243, 13.901, 7.211], [11.178, 13.786, 2.903], [5.302, 11.96, 9.558], [4.162, 12.422, 11.713], [6.429, 8.549, 0.518], [13.44, 5.138, 1.697], [8.809, 4.416, 7.403], [12.35, 14.116, 10.138], [0.979, 7.5, 3.039], [1.663, 0.719, 5.249], [3.831, 13.342, 3.086], [3.062, 1.933, 12.213], [10.417, 6.205, 0.098], [3.928, 8.305, 0.146], [2.869, 10.445, 0.934], [13.418, 13.19, 0.129], [5.955, 0.065, 0.087]], "S": [[13.023, 1.455, 8.15], [0.167, 0.491, 11.397], [9.917, 12.479, 4.294], [3.443, 5.58, 4.715], [12.027, 0.988, 4.561], [7.173, 9.74, 3.945], [9.005, 5.125, 12.834], [2.632, 5.182, 10.219], [7.038, 6.651, 1.73], [8.285, 3.007, 9.13], [5.353, 5.128, 13.199], [10.871, 3.76, 6.706], [9.22, 4.764, 3.663], [3.385, 8.052, 12.156], [7.333, 8.298, 12.627], [9.945, 11.222, 9.442], [4.487, 11.286, 2.272], [4.149, 0.432, 10.888], [13.244, 7.351, 1.669], [11.631, 12.565, 12.817], [7.666, 11.413, 6.613], [1.844, 12.893, 4.031], [11.736, 4.391, 0.461], [13.145, 1.358, 0.582], [12.729, 12.35, 6.789], [11.83, 8.39, 9.223], [6.05, 12.322, 13.058], [14.067, 3.97, 12.148], [2.889, 6.798, 1.624]], "Sb": [[9.293, 9.8, 12.724], [9.743, 14.067, 12.843], [10.567, 5.663, 10.903], [0.029, 6.523, 5.917], [13.026, 5.738, 8.584], [1.895, 12.269, 13.351], [14.087, 10.57, 9.594], [3.206, 9.856, 4.726], [5.542, 7.886, 4.177], [14.089, 10.251, 12.473], [7.632, 13.694, 2.085], [2.787, 3.53, 3.495], [6.917, 3.985, 0.569], [0.966, 7.541, 12.55], [2.182, 8.932, 8.872], [9.822, 1.282, 1.281], [0.787, 9.27, 6.387], [10.871, 9.819, 7.615], [1.897, 4.606, 0.88], [6.947, 1.962, 3.925], [3.592, 11.936, 7.43], [3.227, 5.271, 7.208], [11.499, 7.884, 12.457], [3.574, 0.866, 0.982], [9.394, 7.251, 2.413], [5.732, 13.757, 4.958], [7.022, 4.716, 5.47], [1.623, 12.893, 9.291]], "Se": [[13.106, 3.993, 3.818], [8.747, 8.07, 7.136], [5.234, 3.568, 7.431], [6.982, 13.695, 9.605], [6.546, 6.371, 9.712], [1.621, 3.28, 6.704], [9.603, 0.383, 7.408], [4.983, 8.495, 6.732], [3.828, 0.337, 6.734], [6.386, 9.836, 9.884], [9.68, 9.744, 1.18], [12.741, 12.206, 2.215], [11.715, 7.22, 5.22], [6.899, 1.898, 12.819], [1.24, 9.939, 2.696], [11.022, 1.874, 11.459]]}}, "run_times": ["melt and quench on a learned NEP in LAMMPS, and an anneal on PET-MAD-S 1.6, 6 runs (97 to 103 atoms): 868 to 1,138 s each on 4 vCPUs (AMD EPYC, Intel Xeon).", "r²SCAN+rVV10 relaxation in VASP, 6 runs (97 to 103 atoms): 619 to 1,258 s each on 16 vCPUs (AMD EPYC, Intel Xeon).", "r²SCAN response to a field in VASP, 4 runs (97 to 103 atoms): 1,837 to 5,223 s each on 16 vCPUs (AMD EPYC, Intel Xeon).", "r²SCAN+rVV10 force constants in VASP, 4 runs (97 to 103 atoms): 433 to 764 s each on 16 vCPUs (AMD EPYC, Intel Xeon).", "r²SCAN+rVV10 elastic constants in VASP, 6 runs (97 to 103 atoms): 693 to 2,705 s each on 16 vCPUs (AMD EPYC, Intel Xeon).", "HSE06 levels in VASP, 4 runs (97 to 103 atoms): 154 to 280 s each on 16 vCPUs (AMD EPYC, Intel Xeon).", "r²SCAN optical spectrum in VASP, 4 runs (97 to 103 atoms): 462 to 728 s each on 16 vCPUs (AMD EPYC, Intel Xeon)."]}